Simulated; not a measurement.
{"step": "ScCp2Cl* → ScCpCl* + (Cp)*", "covered_by": "Al*, 31 in the cell, or 15.3 a nm²", "abbreviations": {"Cp": "cyclopentadienyl, C5H5"}, "face": "Al₃Sc(111)", "about": "Part of a network of reactions for the thermal atomic layer deposition of Al3Sc on itself. The slab was cut from the crystal at rev-vdW-DF2's lattice (a = 4.094 Å), and is 7.3 Å thick, with its lowest 50% of atoms held and Al and Sc outermost. In rev-vdW-DF2 it had the lowest surface energy of 9 endings of 5 low-index faces that aren't polar, each in its smallest cell, at chemical potentials midway between those of the film's equilibria with its two neighbouring solids. In rev-vdW-DF2's tests of this slab with Cl, CO and an adatom, a finer k-mesh than the energies' moved an energy of adsorption by up to 0.03 eV (2.3%), a wider cell (where the site was the same) by 0.04 eV (2.8%), and more held layers by 0.11 eV (7.6%), where the percentages are of those energies' mean size.", "method": "Plane-wave PAW DFT in our DFT code. rev-vdW-DF2 made the structures and vibrations, from starts that learned potentials proposed, and r²SCAN+rVV10, optB88-vdW and RPBE are single points on those structures. optB88-vdW is close kin to rev-vdW-DF2, so their agreement shows little. RPBE has no dispersion, so it binds large fragments too weakly, to the slab and to each other. A star marks what is adsorbed. Energies are electronic, with no zero-point energy unless they say so. PET-MAD ran with D3 dispersion. The slab is Al84Sc28, with its lowest 56 atoms held, in a cell of 2.03 nm² by 30 Å, with a dipole correction. Its k-mesh is 2×2 shifted for structures and 2×2 shifted for energies, which are extrapolated from a Gaussian smearing of 0.2 eV. Each energy had a search for lower electronic states. rev-vdW-DF2's also tested for a magnet, and the other methods have spin only where it found one. In a bond or a structure the slab's atoms are marked (s) and the layer's (l), and z is from the slab's highest atom under the layer alone. Atoms count as bonded within 1.22 times the sum of their covalent radii plus 0.1 Å, and hollows of different stacking aren't told apart. Wavenumbers are with the slab held still, so by the reduced mass the stretch of a bond to one of its atoms is too low, by up to about half where that atom is much the lighter. The layer is held still too, so the stretch of a heavy atom's bond to one of its light atoms can be several times too low. The layer serves as the surface. Its atoms stay near their places in the lowest arrangement found in which all touch the slab, and none of the slab's moves by over about 1.8 Å. Each energy is taken against that layer alone. Whatever the equation names is added to the whole layer. Whether such a layer would form, or last at a process's temperature, isn't tested here. Each reactant and product is at its lowest found, in a cell of its own with the whole layer.", "the_layer_alone_in_rev-vdW-DF2": {"copies_by_their_bonds": {"Al to 2 Al and 1 Sc": 12, "Al to 2 Al": 6, "Al to 1 Al": 6, "Al to 1 Al and 1 Sc": 6, "Al to 1 Sc": 1}, "contacts_of_bonding_length_between_copies": {"Al–Al": 93}}, "search": "The learned potential PET-MAD began 32 scans, and refined the lowest. DFT tried 3 of its lowest paths, and a lower one may exist. Moves between sites are taken to be faster than the step.", "known_errors": ["Against 15 barriers of small molecules on Ru, Rh, Ir and NiAl, derived from measurements (three are those of functionals that match molecular beams, one of them RPBE), the mean absolute error was 0.41 eV (46% of the mean size) in rev-vdW-DF2, 0.50 (55%) in r²SCAN+rVV10, 0.35 (39%) in optB88-vdW and 0.16 (18%) in RPBE. On average rev-vdW-DF2 put the 7 from the gas 0.56 eV (77%) too low, the 5 splittings on the surface 0.29 eV (31%) too low and the 3 recombinations 0.28 eV (22%) too high. In rev-vdW-DF2, 29 differences between them of over 0.2 eV (0.87 on average) were 58% off, and 86% had the right sign. So rev-vdW-DF2 missed our pass mark (0.2 eV and 25%, with differences under 50% off and 85% right in sign). RPBE met it. Trends between faces are barely tested. No measured case had a halogen, a precursor or a large ligand, or was on Mo or a silicide.", "In all 26 whole reactions that were checked against tabulated enthalpies (of metal halides, carbonyls and RuO₄), all four methods put the way from the gaseous precursor to the film too far uphill, by a mean 1.6 to 1.9 eV a molecule (47% to 57% of the mean size). Their spread doesn't show this error, and how it's shared among the steps is unknown.", "That check is of clean faces. Among spectators only two values were checked, water's binding among O on Ru and CO's barrier to burning among O on Rh (with 0.44 of a layer, against the measured 0.5), and the mean absolute error was 0.18 eV (20% of the mean size) in rev-vdW-DF2, 0.33 (37%) in r²SCAN+rVV10, 0.18 (21%) in optB88-vdW and 0.27 (30%) in RPBE. These are too few for a pass.", "A lower arrangement may exist. A fragment that is no step's reactant has seldom had such a start.", "Of 161 random states and tops on covered faces, a search twice as long from another seed found one lower by over 0.1 eV for 29 (18%), by 1.12 eV at most, and only a higher one for 25. It found one for 1 of the 2 that had none.", "In 14 random cases with no spin in the narrower cells, VASP's r²SCAN+rVV10 gave the saddles' heights over their two ends within 0.008 eV of this program's on average (1.0% of their mean size), and 0.04 eV at worst."], "outcome": "On the lowest proposed path DFT couldn't converge this step's saddle, so the barrier is only an estimate, which may be too high or too low. The top is no stationary point: DFT relaxed it with its reacting coordinates held where PET-MAD's path was highest, and with springs on any other bond within the adsorbate that was about to part. ", "top_above_the_reactants_eV": {"clean": {"rev-vdW-DF2": 0.22, "r²SCAN+rVV10": 0.26, "optB88-vdW": 0.25, "RPBE": 0.65}}, "top_above_the_free_molecule_eV": {"clean": {"rev-vdW-DF2": -1.17, "r²SCAN+rVV10": -1.15, "optB88-vdW": -1.26, "RPBE": 0.49}}, "in_rev-vdW-DF2": {"apart": {"ScCp2Cl*": "Sc to 1 Al; Cl to 1 Al"}, "at_the_top": {"bonds_to_the_slab_Å": {"Sc1–Al(l)": [3.01, 3.18, 3.28, 3.3, 3.44], "C12–Al(l)": [2.54], "C14–Al(l)": [2.14], "Cl22–Al(l)": [2.27]}, "own_bonds_Å": {"Sc1–C2": 2.48, "Sc1–C4": 2.49, "C2–C4": 1.42, "Sc1–C6": 2.5, "C4–C6": 1.42, "Sc1–C8": 2.47, "C6–C8": 1.41, "Sc1–C10": 2.46, "C2–C10": 1.42, "C8–C10": 1.42, "C12–C14": 1.45, "C14–C16": 1.43, "C16–C18": 1.4, "C12–C20": 1.41, "C18–C20": 1.41, "Sc1–Cl22": 2.6}, "bader_charge_e": -0.52, "bader_charges_e": {"Sc1": 1.56, "C2": -0.13, "C4": -0.17, "C6": -0.15, "C8": -0.17, "C10": -0.15, "C12": -0.25, "C14": -0.43, "C16": -0.08, "C18": -0.05, "C20": -0.08, "Cl22": -0.82}, "work_function_eV": {"the_layer_alone": 4.22, "with_it": 3.98}, "wavenumbers_cm-1": "14 31 35 42 47 71 76 96 106 118 144 157 196 250 258 263 284 337 576 592 594 599 716 740 758 775 781 791 812 820 830 832 840 874 883 887 986 997 1003 1013 1051 1055 1056 1059 1110 1125 1240 1249 1322 1345 1357 1361 1415 1425 1429 1440 3091 3109 3110 3117 3126 3130 3136 3138 3151 3153", "structure_Å": "Sc1 0.00 0.00 4.99; C2 -1.59 -0.29 6.88; H3 -1.71 -1.28 7.32; C4 -2.35 0.23 5.80; H5 -3.16 -0.28 5.28; C6 -1.88 1.55 5.54; H7 -2.28 2.23 4.79; C8 -0.82 1.83 6.44; H9 -0.27 2.76 6.48; C10 -0.64 0.69 7.27; H11 0.09 0.59 8.07; C12 2.47 0.79 6.37; H13 1.75 1.57 6.61; C14 3.77 1.07 5.78; H15 4.17 2.06 5.60; C16 4.55 -0.12 5.94; H17 5.58 -0.25 5.60; C18 3.76 -1.09 6.57; H19 4.06 -2.12 6.77; C20 2.50 -0.53 6.87; H21 1.70 -1.03 7.40; Cl22 0.26 -2.52 5.55; Al(l) 1.03 -2.90 3.45; Al(l) 2.93 0.53 3.89; Al(l) 0.91 -0.58 2.19; Al(l) 1.05 2.06 2.67; Al(l) -1.90 0.04 2.29"}}, "notes": ["ScCp2Cl* is bound differently on the clean face (Cl to 1 Sc), so the two faces' values are of unlike states.", "The two faces' tops are bound in unlike ways, so their difference includes a change of path."], "doubts": ["Some of these results are doubtful; see the notes after them."], "notes_on_the_results": {"doubts": ["ScCp2Cl* moves distant atoms of the slab or the layer by up to 0.83 Å, so its energy may include a change of the face itself.", "The top moves distant atoms of the slab or the layer by up to 0.81 Å, so its energy may include a change of the face itself."]}, "run_times": ["a search for a fragment's layers with the learned potential PET-MAD (147 atoms): 6,110 s on 16 vCPUs (AMD EPYC).", "anneals by molecular dynamics, and relaxations with a learned potential, and not DFT, 2 runs (143 to 144 atoms): 109 to 143 s each on one shared H100.", "relaxations with a learned potential, and not DFT, 2 runs (143 to 144 atoms): 2 s each on one shared H100.", "rev-vdW-DF2 relaxation of a slab in our DFT code, 8 runs (143 to 144 atoms): 79 to 552 s each on 16 vCPUs (AMD EPYC, Intel Xeon).", "rev-vdW-DF2 single point on a slab in our DFT code, with a search for lower electronic states, 4 runs (143 to 165 atoms): 38 to 552 s each on 16 vCPUs (AMD EPYC, Intel Xeon).", "a search for a fragment's poses with the learned potential PET-MAD (165 atoms): 4,156 s on 16 vCPUs (Intel Xeon).", "a search for a step's saddles with the learned potential PET-MAD (165 atoms): 3,098 s on 16 vCPUs (Intel Xeon).", "rev-vdW-DF2 search for a saddle and its ends in our DFT code, with the learned potential PET-MAD choosing the steps (165 atoms): 2,697 s on 16 vCPUs (AMD EPYC).", "r²SCAN+rVV10 single point on a slab in our DFT code, with a search for lower electronic states, 2 runs (143 to 165 atoms): 131 to 1,005 s each on 16 vCPUs (AMD EPYC, Intel Xeon).", "optB88-vdW single point on a slab in our DFT code, with a search for lower electronic states, 2 runs (143 to 165 atoms): 59 to 146 s each on 16 vCPUs (AMD EPYC, Intel Xeon).", "RPBE single point on a slab in our DFT code, with a search for lower electronic states, 2 runs (143 to 165 atoms): 93 to 101 s each on 16 vCPUs (Intel Xeon).", "rev-vdW-DF2 force constants of an adsorbate by finite differences in our DFT code, 4 runs (165 atoms): 1,358 to 4,244 s each on 16 vCPUs (AMD EPYC, Intel Xeon)."]}